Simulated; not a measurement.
{"formula": "Sb2Te3", "space_group": "R-3m", "property": "a dopant's or impurity's charge states, levels and formation energy", "of": {"defect": "Hf on Sb's site"}, "series": ["Guests on Sb's site in Sb2Te3 (R-3m)", "Hf on Sb's site in different crystals"], "results": {"r²SCAN+rVV10": {"method": {"name": "r²SCAN+rVV10 supercell at one k-point, searched from several starting structures in PBEsol, corrected for its size, and set against HSE06's band edges, with the energies of the states that are stable or nearly so from a larger supercell of 95 atoms at four k-points", "program": "VASP 6.6.1 for the supercells and the alignment of the band edges, and our DFT code for the host's permittivities, gap in HSE06 and competing phases, with our own scripts for the search, the relaxations and the size correction", "known_error": "As it's run here, against 33 measured levels of 4d and 5d metals on a site (21 in Si or Ge), this method was 0.18 eV off on average, or 14% of the gap (35% at worst), and mostly too high, where guessing mid-gap is 26% off. Any that it didn't find in the gap (5) count as at its edge. That passed our mark. As it's run here, 16 levels of single donors were 0.12 eV from measured ones on average, or 39% of their mean depth. It gave no value for 4 more, which may be the harder ones. For impurities of all sorts it missed our pass mark in Ge, since it lacked over a fifth of the levels and it often mistook the change from one guest to another: 29 levels were 24% of the gap off on average, and mostly too high. The tests of the method as it's run here weren't blind: the calculation, and our rules for which values count, were refined after results on those cases had been seen, though nothing was fitted to them. With earlier builds and no larger supercell, a blind test missed our pass mark on 20 donors, whose depths were 0.15 eV from measured ones on average (75% of the mean depth). Formation energies were checked only for 8 interstitial 3d metals in Si, and were 0.43 eV (16%) from measured ones on average, and mostly too low.", "formation_energies": "They are VASP's, all lowered by 0.02 eV, which is our DFT code's difference from it on single points at a charge of +1, each with its own elements. That is because VASP's PAW files here are lighter."}, "values": {"host_band_gap_in_HSE06_eV": 0.43, "stable_charges": [1, 0], "further_charges_may_be_stable": true, "transition_levels": [{"charges": "+1/0", "rests_on": "a hydrogen-like model with r²SCAN's band mass", "above_valence_band_eV": 0.43, "below_conduction_band_eV": 0.0, "kind": "shallow donor"}], "formation_energy_with_fermi_level_at_valence_band_top_eV": {"+1": 0.31, "0": 0.74}, "formation_energy_with_fermi_level_in_mid_gap_eV": 0.53, "growth_for_these_energies": {"favours_the_defect": "most", "chemical_potentials_from_elements_at_0_K_eV": {"Hf": -2.5, "Sb": 0.0}, "in_equilibrium_with": ["elemental Sb", "solid HfTe₂ from the Materials Project"]}}, "bader_charges": {"method": "Bader's partition of r²SCAN+rVV10's density in our DFT code, on VASP's structures and spins, in units of e. They are usually much smaller than formal charges.", "by_the_cell's_charge": {"+1": {"guest": 1.81, "atom_that_it_replaces": 0.59, "nearest_neighbours": [{"element": "Te", "count": 6, "mean_charge": -0.6, "in_the_perfect_crystal": -0.42}]}}}, "second_code": {"method": "Our DFT code repeated the stable states in r²SCAN+rVV10 as single points on VASP's structures and spins, with its own PAW files and its own energies of the elements. It then searched each for a lower electronic state, with the spin free and the atoms held. The structures, the band edges, any change in a larger supercell and any hydrogen-like estimate are taken from the first calculation, so those aren't checked.", "formation_energy_from_the_elements_in_mid_gap": {"VASP_eV": -1.95, "dft_eV": -1.97, "difference_as_percent": -1.0}, "search_by_charge": {"+1": "It found no state more than 0.05 eV lower."}}}, "HSE06": {"method": {"name": "HSE06 supercell at one k-point, with the atoms relaxed from where r²SCAN+rVV10 left them after a search in PBEsol, and corrected for its size, with r²SCAN+rVV10's changes of energy in a larger supercell of 95 atoms at four k-points", "program": "Our DFT code, after the semilocal runs in VASP 6.6.1, with our own scripts for the search, the relaxations and the size correction", "known_error": "As it's run here, against 33 measured levels of 4d and 5d metals on a site (21 in Si or Ge), this method was 0.12 eV off on average, or 10% of the gap (32% at worst), and mostly too high, where guessing mid-gap is 26% off. Any that it didn't find in the gap (6) count as at its edge. That passed our mark. As it's run here, 19 levels of single donors were 0.10 eV from measured ones on average, or 32% of their mean depth. It gave no value for 1 more, which may be the harder ones. For impurities of all sorts it missed our pass mark in Ge, since it lacked over a fifth of the levels and it often mistook the change from one guest to another: 30 levels were 24% of the gap off on average, and mostly too high. The tests of the method as it's run here weren't blind: the calculation, and our rules for which values count, were refined after results on those cases had been seen, though nothing was fitted to them. With an earlier build of VASP, no larger supercell and the atoms held, a blind test missed our pass mark on 20 donors, whose depths were 0.13 eV from measured ones on average (59% of the mean depth)."}, "values": {"host_band_gap_eV": 0.47, "stable_charges": [1, 0], "further_charges_may_be_stable": true, "transition_levels": [{"charges": "+1/0", "rests_on": "a hydrogen-like model with r²SCAN's band mass", "above_valence_band_eV": 0.47, "below_conduction_band_eV": 0.0, "kind": "shallow donor"}]}}, "DD-RSH-CAM": {"method": {"name": "DD-RSH-CAM supercell at one k-point, with the atoms relaxed from where r²SCAN+rVV10 left them after a search in PBEsol, and corrected for its size, with r²SCAN+rVV10's changes of energy in a larger supercell of 95 atoms at four k-points", "program": "Our DFT code, after the semilocal runs in VASP 6.6.1, with our own scripts for the search, the relaxations and the size correction", "known_error": "As it's run here, against 31 measured levels of 4d and 5d metals on a site (21 in Si or Ge), this method was 0.17 eV off on average, or 13% of the gap (32% at worst), and mostly too high, where guessing mid-gap is 25% off. Any that it didn't find in the gap (6) count as at its edge. That passed our mark. It gave no value for 2 more. As it's run here, 20 levels of single donors were 0.15 eV from measured ones on average, or 50% of their mean depth, and mostly too deep. For impurities of all sorts it missed our pass mark in Ge, since it lacked over a fifth of the levels and it often mistook the change from one guest to another: 30 levels were 23% of the gap off on average, and mostly too high. The tests of the method as it's run here weren't blind: the calculation, and our rules for which values count, were refined after results on those cases had been seen, though nothing was fitted to them. With an earlier build of VASP, no larger supercell and the atoms held, a blind test missed our pass mark on 17 donors, whose depths were 0.19 eV from measured ones on average (79% of the mean depth)."}, "values": {"host_band_gap_eV": 0.28, "stable_charges": [1, 0], "further_charges_may_be_stable": true, "transition_levels": [{"charges": "+1/0", "rests_on": "a hydrogen-like model with r²SCAN's band mass", "above_valence_band_eV": 0.28, "below_conduction_band_eV": 0.0, "kind": "shallow donor"}]}}}, "agreement": "The functionals r²SCAN+rVV10, HSE06 and DD-RSH-CAM agree that this defect can turn positive (a donor level), and that it is stable at a charge of +1 and 0. A level counts here however deep it is, and needn't dope the crystal. Further charges may be stable in each. The one level that can be compared is (+1/0): r²SCAN+rVV10, HSE06 and DD-RSH-CAM make it shallow by the same hydrogen-like model, and differ by under 1% of the gap. These results aren't independent: the hybrids start from r²SCAN+rVV10's structures and spins, or from each other's, and try no other charge, and r²SCAN+rVV10 takes HSE06's band edges.", "formation_energy_from_the_elements_in_mid_gap": {"about": "The guest comes from its element at 0 K, and any atom that it replaces returns to its own, so no compound limits their chemical potentials. The Fermi level is in the middle of HSE06's gap, and each method has its own lowest charge there. The elements have r²SCAN's structures and magnetic orders in each method, but for weak moments and moves worth under 0.05 eV, and any change that r²SCAN found in a larger supercell is added in each. Unless it's noted otherwise, the r²SCAN and rev-vdW-DF2 values are VASP's, shifted by our DFT code's difference from it on single points in r²SCAN. The HSE06 value comes from the same code and supercells as its levels, with no dispersion forces. The rev-vdW-DF2 value comes from single points in VASP on r²SCAN's structures and spins, at each charge within 0.5 eV of the lowest in r²SCAN. HSE06's and rev-vdW-DF2's formation energies haven't been checked against measurements. HSE06's value rests on elemental Hf, and a hybrid is poorly suited to a metal with partly filled d bands.", "r²SCAN+rVV10": {"program": "VASP, shifted towards our DFT code", "charge": 1, "energy_eV": -1.97}, "HSE06": {"program": "our DFT code", "charge": 1, "energy_eV": -2.14, "by_charge_with_fermi_level_at_valence_band_top_eV": {"+1": -2.37}}, "rev-vdW-DF2": {"program": "VASP, shifted towards our DFT code", "charge": 1, "energy_eV": -1.52}, "agreement": {"on_the_sign": "they agree", "spread_eV": 0.62, "spread_as_percent_of_the_mean_size": 33}}, "explaining_quantities": {"about": "These are for the first supercell, and the charges that came out stable, except those whose energy is only an estimate. Each functional relaxes from the last one's structure, and stops once it's predicted to gain under 8 meV more (16 in r²SCAN, after its first step), so distances may be a few hundredths of an Å off its own minimum, or still the last one's. One k-point can split bonds that should be equal, by as much as 6% for a soft centre in a narrow gap, and so a splitting of that size doesn't show a real distortion. A guest's move off its site may be false too. Orbitals are Kohn–Sham ones at the supercell's one k-point, which misses the band edges, and count from that functional's own valence-band top with no correction for the cell's charge, so they aren't transition levels. The nearest atoms needn't all be bonded.", "host_band_edges_on_r²SCAN+rVV10's_structure_with_the_mean_potentials_aligned": {"r²SCAN+rVV10": {"valence_band_top_eV": 0.0, "conduction_band_bottom_eV": 0.26}, "HSE06": {"valence_band_top_eV": -0.16, "conduction_band_bottom_eV": 0.27}}, "host_static_permittivity_in_r²SCAN_principal_values": [32.1, 232.4, 232.4], "r²SCAN+rVV10": {"moments_and_shares": "within VASP's atomic spheres", "nearest_atoms_of_the_replaced_atom_Å": {"Te": [2.98, 3.01, 3.02, 3.16, 3.17, 3.17]}, "by_charge": {"+1": {"nearest_atoms_Å": {"Te": [2.91, 2.91, 2.91, 2.92, 2.93, 2.93]}, "guest_off_its_site_Å": 0.19, "largest_move_of_a_host_atom_Å": 0.22, "the_cell's_moment_μB": 0, "highest_filled_orbital": {"eV": -0.37, "percent_on_the_guest": 4}, "lowest_empty_orbital": {"eV": 0.4, "percent_on_the_guest": 4}}}}, "HSE06": {"moments_and_shares": "Hirshfeld's and Voronoi's, in our DFT code", "nearest_atoms_of_the_replaced_atom_Å": {"Te": [2.97, 3.0, 3.0, 3.15, 3.16, 3.16]}, "by_charge": {"+1": {"nearest_atoms_Å": {"Te": [2.89, 2.9, 2.91, 2.91, 2.91, 2.92]}, "guest_off_its_site_Å": 0.21, "largest_move_of_a_host_atom_Å": 0.23, "the_cell's_moment_μB": 0, "highest_filled_orbital": {"eV": -0.36, "percent_on_the_guest": 3}, "lowest_empty_orbital": {"eV": 0.67, "percent_on_the_guest": 2}}}}, "DD-RSH-CAM": {"moments_and_shares": "Hirshfeld's and Voronoi's, in our DFT code", "nearest_atoms_of_the_replaced_atom_Å": {"Te": [2.97, 3.0, 3.01, 3.16, 3.17, 3.17]}, "by_charge": {"+1": {"nearest_atoms_Å": {"Te": [2.9, 2.91, 2.91, 2.92, 2.92, 2.93]}, "guest_off_its_site_Å": 0.21, "largest_move_of_a_host_atom_Å": 0.23, "the_cell's_moment_μB": 0, "highest_filled_orbital": {"eV": -0.38, "percent_on_the_guest": 3}, "lowest_empty_orbital": {"eV": 0.49, "percent_on_the_guest": 3}}}}}, "structure": {"host": {"relaxed_in": "r²SCAN+rVV10", "relaxed_by": "our DFT code", "cell": {"a": 4.286, "c": 30.922}, "sites": [["Sb", "6c", 0, 0, 0.3973], ["Te", "3a", 0, 0, 0], ["Te", "6c", 0, 0, 0.2145]], "starting_structure": "a measured one from the Crystallography Open Database"}, "defect_in_r²SCAN+rVV10": {"supercell_vectors_Å": [[10.716, -3.712, 0.0], [-4.286, 2.475, -10.307], [0.0, 14.849, 0.0]], "the_16_nearest_atoms_from_the_guest_by_charge_Å": {"+1": [["Te", 2.0, -1.16, 1.77], ["Te", 2.05, 1.2, -1.69], ["Te", -2.03, -1.17, 1.73], ["Te", -0.03, 2.33, 1.75], ["Te", 0.03, -2.36, -1.73], ["Te", -2.05, 1.19, -1.72], ["Sb", 4.27, 0.0, 0.24], ["Sb", -2.11, -3.73, 0.17], ["Sb", -4.28, 0.02, 0.16], ["Sb", 2.14, 3.72, 0.22], ["Sb", 2.16, -3.74, 0.18], ["Sb", -2.17, 3.74, 0.21], ["Sb", 0.0, 2.5, -3.81], ["Sb", -2.15, -1.23, -3.84], ["Sb", 2.15, -1.22, -3.84], ["Te", -4.27, -2.44, -1.8]]}}}, "notes": {"on all the methods": ["Charges from +1 to −1 were calculated, in a supercell of 50 atoms whose images lie 11.3 Å apart. There, at one mean-value k-point, away from Γ, VASP relaxed 17 defect structures with PBEsol, and then, with r²SCAN+rVV10, the best at each charge that the defect held. A relaxation stops, often at its first step in the second functional, once it is predicted to gain under 4 meV more in the first or 8 meV in the second (16 after its first step), and that gain is counted. One that runs out of steps may have up to 50 meV left. The size correction (after Kumagai and Oba) uses a static permittivity of 32 to over 200 by axis. Across a direct gap of only 0.29 eV that permittivity may be too large, and so the correction too small. It may also be unconverged. Of the structures in PBEsol, 4 began from random distortions, at a charge of +1. Where PBEsol left other forms near the best there, the lowest few were relaxed in r²SCAN+rVV10 too. That stage found no clearly lower state that is counted.", "Only the nearest neighbours are listed, so longer bonds may be left out.", "Every value leaves out spin–orbit coupling, which in r²SCAN+rVV10 narrows the host's gap by 0.16 eV (59%). It is strong in the 5d shell of Hf, so any level or spin that involves that shell is less sure.", "The host was relaxed with its symmetry kept. On a coarser k-mesh that both codes took, VASP's gap with the supercell's PAW files differs from our DFT code's in HSE06 by −0.080 eV (−18.4%), and in DD-RSH-CAM by −0.078 eV (−27.9%). The conduction-band bottom is set by our DFT code's gap, so depths below it from VASP's cells would change by as much against VASP's own.", "DD-RSH-CAM's share of exact exchange comes from the electronic permittivity in r²SCAN, and wasn't made self-consistent. Fitted to the screening in the random-phase approximation on r²SCAN's bands, its inverse range is 1.18 Å⁻¹.", "Spin–orbit coupling closes the host's gap in r²SCAN, or nearly does, and may invert its bands, so that gap's change may understate how far the edges move.", "The search can still miss a lower structure. In 91 settled defects of a random sample, twelve further random starting structures at each charge that they held lowered the least energy at some Fermi level by over 0.1 eV in 11, in r²SCAN's first supercell. The median of those falls was 0.4 eV (17% of the gap), and the largest 1.9 eV. Counting unstable charges too, 27 of 424 states fell by over 0.1 eV. This record's values include no such further random structures.", "To scale any error here, 0.1 eV is 23% of this crystal's gap in HSE06. The tests and other runs of ours that the methods' notes cite mostly used earlier builds of the programs."], "on r²SCAN+rVV10": ["Aligned by the mean electrostatic potential, HSE06's valence-band top lies 0.16 eV below r²SCAN+rVV10's, and its conduction-band bottom 0.02 eV above r²SCAN+rVV10's, whose gap is 0.26 eV with the supercell's settings. Unless it is said below, a deep level stays put while those edges move, so its depth changes by that edge's shift.", "With r²SCAN+rVV10, VASP also relaxed the states that are stable or nearly so in a larger supercell, of 95 atoms whose images lie 14.9 Å apart, and corrected them likewise. That changed their energies by +0.06 eV at +1. In that cell they and the perfect crystal were last relaxed with four k-points in place of one, which by itself changed their energies by up to 0.20 eV. The results include those changes, while the structures are the first cell's. Any other charge takes the change of the nearest one that was repeated. Counting from the valence-band top, the first cell alone gave (+1/0) shallow, under 0.01 eV from the conduction-band bottom by a hydrogen-like model.", "The level (+1/0) is shallow: no deeper state of its electron was found by a search that began in PBEsol, and a hydrogen-like model with a calculated band mass of 0.28 free-electron masses binds it by under 0.01 eV.", "At a charge of +1, it has 6 Te at 2.92 Å, where Sb had 6 Te at 3.00 to 3.17 Å.", "Where Hf has a partly filled d or f shell, its levels are less sure, since r²SCAN misplaces such a shell. At a charge of −1 the extra electrons spread widely from each of the search's usual starting structures that settled in PBEsol, whose conduction band lies too low. So four distorted starting structures were relaxed again at a k-point where that band lies 0.31 eV higher. None gave a settled structure with those electrons localised in the gap. A DX centre isn't ruled out.", "The chemical potentials rest on energies at 0 K in r²SCAN+rVV10, by our DFT code, of the elements, the host and any competing phases, each relaxed within its symmetry and searched for lower magnetic states in small cells. Those phases were picked from lists of known and predicted crystals by earlier calculations and learned potentials' estimates, so one may have been missed. Unmeasured cells that seem to be only the host with a little of the guest weren't counted."], "on HSE06": ["Our DFT code then relaxed the perfect cell and two of the defect's structures in HSE06, on the same lattice but without dispersion forces. The perfect cell's atoms moved by up to 0.03 Å, which gained 0.04 eV, and the defect's structures were given the same moves beforehand. The valence-band top and the gap of 0.47 eV are HSE06's by our DFT code for the crystal's own cell, whose atoms were relaxed likewise, but on a k-mesh and with its symmetry kept. That widened the gap by 0.04 eV.", "At each structure's end our DFT code searched for a lower electronic state, with the net spin free. The atoms were held in that search, so it can miss a state that is lower only once they have moved. For the states that count it found none more than 0.03 eV lower.", "With r²SCAN+rVV10, VASP also relaxed the states that are stable or nearly so in a larger supercell, of 95 atoms whose images lie 14.9 Å apart, and corrected them likewise. That changed their energies by +0.06 eV at +1. In that cell they and the perfect crystal were last relaxed with four k-points in place of one, which by itself changed their energies by up to 0.20 eV. HSE06 wasn't run in that cell, and its energies at those charges are given the same changes. Any other charge takes the change of the nearest one that was repeated.", "As the Fermi level rises through the gap, the defect's charge goes from +1 to 0. (+1/0) is shallow: no deeper state of its electron was found, and a hydrogen-like model with a calculated band mass of 0.28 free-electron masses binds it by under 0.01 eV. No negative state was found to be stable in the gap.", "Counting from the valence-band top, the study from r²SCAN+rVV10's energies, in HSE06's gap of 0.43 eV on r²SCAN's structure, has (+1/0) shallow, under 0.01 eV from the conduction-band bottom by a hydrogen-like model.", "At a charge of +1, it has 6 Te at 2.89 to 2.92 Å, where Sb had 6 Te at 2.99 to 3.16 Å.", "In HSE06 some of the charge is in a band at a charge of 0, so that state is left out.", "The defect's own relaxation in HSE06 gained 0.01 eV at +1.", "Where Hf has a partly filled d or f shell, its levels are less sure, since its starting structures and spins come from semilocal functionals, and a hybrid too can misplace such a shell. At a charge of −1 the extra electrons spread widely from each of the search's usual starting structures that settled in PBEsol, whose conduction band lies too low. So four distorted starting structures were relaxed again at a k-point where that band lies 0.31 eV higher. None gave a settled structure with those electrons localised in the gap. A DX centre isn't ruled out.", "These further numbers aren't settled. A state at a charge of 0 isn't counted, since some of the charge is in a band. If it is counted, then by HSE06's own states, at +1 and 0, (+1/0) lies 0.09 eV inside the conduction band. The energy of so spread an electron depends on the cell. At its one k-point, the perfect crystal's lowest empty level lies 0.14 eV above the conduction-band bottom, and the electron gains up to 0.08 eV by exchange with itself.", "A shallow level's depth isn't the hybrid's own, since the model takes the mass and permittivity that the study in r²SCAN used."], "on DD-RSH-CAM": ["Our DFT code then relaxed the perfect cell and two of the defect's structures in DD-RSH-CAM, on the same lattice but without dispersion forces. The perfect cell's atoms moved by up to 0.01 Å, which gained 0.00 eV, and the defect's structures were given the same moves beforehand. The valence-band top and the gap of 0.28 eV are DD-RSH-CAM's by our DFT code for the crystal's own cell, whose atoms were relaxed likewise, but on a k-mesh and with its symmetry kept. That hardly changed the gap. DD-RSH-CAM's share of exact exchange falls from 100% at short range to 3% at long range, which is the inverse of the crystal's electronic permittivity, and is half way between at 0.4 Å.", "At each structure's end our DFT code searched for a lower electronic state, with the net spin free. The atoms were held in that search, so it can miss a state that is lower only once they have moved. For the states that count it found none more than 0.03 eV lower.", "With r²SCAN+rVV10, VASP also relaxed the states that are stable or nearly so in a larger supercell, of 95 atoms whose images lie 14.9 Å apart, and corrected them likewise. That changed their energies by +0.06 eV at +1. In that cell they and the perfect crystal were last relaxed with four k-points in place of one, which by itself changed their energies by up to 0.20 eV. DD-RSH-CAM wasn't run in that cell, and its energies at those charges are given the same changes. Any other charge takes the change of the nearest one that was repeated.", "As the Fermi level rises through the gap, the defect's charge goes from +1 to 0. (+1/0) is shallow: no deeper state of its electron was found, and a hydrogen-like model with a calculated band mass of 0.28 free-electron masses binds it by under 0.01 eV. No negative state was found to be stable in the gap.", "Counting from the valence-band top, the study from r²SCAN+rVV10's energies, in HSE06's gap of 0.4 eV, has (+1/0) shallow, under 0.01 eV from the conduction-band bottom by a hydrogen-like model.", "At a charge of +1, it has 6 Te at 2.90 to 2.93 Å, where Sb had 6 Te at 2.99 to 3.17 Å.", "In DD-RSH-CAM some of the charge is in a band at a charge of 0, so that state is left out.", "The defect's own relaxation in DD-RSH-CAM gained 0.01 eV at +1.", "Where Hf has a partly filled d or f shell, its levels are less sure, since its starting structures and spins come from semilocal functionals, and a hybrid too can misplace such a shell. At a charge of −1 the extra electrons spread widely from each of the search's usual starting structures that settled in PBEsol, whose conduction band lies too low. So four distorted starting structures were relaxed again at a k-point where that band lies 0.31 eV higher. None gave a settled structure with those electrons localised in the gap. A DX centre isn't ruled out.", "These further numbers aren't settled. A state at a charge of 0 isn't counted, since some of the charge is in a band. If it is counted, then by DD-RSH-CAM's own states, at +1 and 0, (+1/0) lies 0.13 eV inside the conduction band. The energy of so spread an electron depends on the cell. At its one k-point, the perfect crystal's lowest empty level lies 0.15 eV above the conduction-band bottom, and the electron gains up to 0.05 eV by exchange with itself.", "A shallow level's depth isn't the hybrid's own, since the model takes the mass and permittivity that the study in r²SCAN used."]}, "run_times": ["HSE06 single point, with a search for lower states, in our DFT code (50 atoms): 193 s on 8 vCPUs (AMD EPYC).", "HSE06 relaxation, with a search for lower states, in our DFT code, 3 runs (50 atoms): 161 to 973 s each on 8 vCPUs (AMD EPYC, Intel Xeon).", "HSE06 band edges of the host in our DFT code (5 atoms): 8 s on 16 vCPUs (AMD EPYC).", "HSE06 relaxation of the host's own cell in our DFT code (5 atoms): 22 s on 8 vCPUs (Intel Xeon).", "HSE06 band edges of the host in our DFT code (5 atoms): 18 s on 8 vCPUs (Intel Xeon).", "DD-RSH-CAM single point, with a search for lower states, in our DFT code (50 atoms): 222 s on 8 vCPUs (AMD EPYC).", "DD-RSH-CAM relaxation, with a search for lower states, in our DFT code, 3 runs (50 atoms): 157 to 1,089 s each on 8 vCPUs (AMD EPYC, Intel Xeon).", "DD-RSH-CAM band edges of the host in our DFT code (5 atoms): 7 s on 16 vCPUs (AMD EPYC).", "DD-RSH-CAM relaxation of the host's own cell in our DFT code (5 atoms): 43 s on 8 vCPUs (Intel Xeon).", "DD-RSH-CAM band edges of the host in our DFT code (5 atoms): 16 s on 8 vCPUs (AMD EPYC).", "HSE06 single point of a reference in our DFT code, 2 runs (2 atoms): 18 to 21 s each on 8 vCPUs (AMD EPYC).", "r²SCAN+rVV10 single point, with a search for lower states, in our DFT code, 2 runs (50 atoms): 90 to 192 s each on 8 vCPUs (Intel Xeon).", "r²SCAN+rVV10 single point of a reference in our DFT code, 2 runs (2 atoms): 6 to 22 s each on 8 vCPUs (Intel Xeon)."]}